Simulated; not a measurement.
{"formula": "C18H12Cl4", "space_group": "P2_1/c", "property": "orbital make-up of the electronic states", "method": {"name": "r²SCAN+rVV10, with Löwdin's projections of the states", "program": "our DFT code", "known_error": "In our tests on 61 crystals, our DFT code and VASP agreed within 0.05 eV on a centre and 1 point on a share nine times in ten, but another choice of orbitals often changes a share by 10 to 60% of itself, and typically moves a centre by 0.1 eV, or by 0.3 for an early metal's d and 0.7 for a metal's p."}, "notes": ["Our DFT code projects the states on free atoms' orbitals, made orthogonal by Löwdin's method, and our own script averages over energy, so counts and shares are approximate.", "A shell's centre is the mean energy of the middle 80% of its filled states, over all its element's atoms, and its marks are the means around their 10% and 90% points. Its count includes its share of the bonds, so a formally empty shell has one too.", "Energies are from the valence-band top, and states are counted down to −12 eV, or −17 for C 2p and Cl 3p. A shell may have gaps between its marks, so its centre is a mean and needn't be a level. Weight in a distant band can pull a mark far out, and the centre too.", "The shares of the highest filled and the lowest empty state are means over any states that are degenerate with them. Those within 0.3 eV can differ, since a flatter band nearby can outweigh that state.", "The rest of the states lies in shells that aren't named, such as most elements' outer s, or in no orbital, as between the atoms."], "caution": "The crystal's structure or ground state is in some doubt; see the notes after the results.", "structure": {"cell": {"a": 3.82, "b": 13.548, "c": 14.739, "beta": 90.68}, "sites": [["C", "4e", 0.0093, 0.0394, 0.4714], ["C", "4e", 0.1368, 0.6245, 0.1697], ["C", "4e", 0.1683, 0.5453, 0.114], ["C", "4e", 0.266, 0.7252, 0.3075], ["C", "4e", 0.2885, 0.6357, 0.2593], ["C", "4e", 0.393, 0.7363, 0.3954], ["C", "4e", 0.4107, 0.0666, 0.1077], ["C", "4e", 0.4451, 0.1564, 0.063], ["C", "4e", 0.4548, 0.5574, 0.3053], ["H", "4e", -0.0241, 0.6851, 0.1457], ["H", "4e", 0.1723, 0.102, 0.4909], ["H", "4e", 0.2809, 0.005, 0.0748], ["H", "4e", 0.3316, 0.0172, 0.6333], ["H", "4e", 0.3647, 0.6941, 0.9306], ["H", "4e", 0.4778, 0.0133, 0.7716], ["Cl", "4e", 0.0782, 0.671, 0.7574], ["Cl", "4e", 0.2838, 0.1691, 0.9534]], "relaxed_in": "r²SCAN+rVV10", "starting_structure": "a measured one from the Crystallography Open Database"}, "values": {"filled_shells": {"C 2p": {"electrons_per_atom": 3.0, "centre_eV": null, "lower_mark_eV": null, "upper_mark_eV": -1.8}, "H 1s": {"electrons_per_atom": 0.7, "centre_eV": -6.53, "lower_mark_eV": -10.4, "upper_mark_eV": -4.0}, "Cl 3p": {"electrons_per_atom": 5.1, "centre_eV": -4.14, "lower_mark_eV": -7.5, "upper_mark_eV": -2.4}}, "shares_within_0.3_eV_of_the_valence_band_top_percent": {"C 2p": 92, "Cl 3p": 7, "the rest": 1}, "shares_within_0.3_eV_of_the_conduction_band_bottom_percent": {"C 2p": 93, "Cl 3p": 3, "the rest": 3}, "shares_of_the_highest_filled_state_percent": {"C 2p": 89, "Cl 3p": 9, "the rest": 1}, "shares_of_the_lowest_empty_state_percent": {"C 2p": 93, "Cl 3p": 3, "the rest": 4}}, "ground_state": {"method": "r²SCAN+rVV10", "program": "our DFT code", "energy_above_hull_meV_per_atom": 200, "magnetic_order": "none"}, "notes_on_the_results": {"notes": ["Part of C 2p lies far down, among the s bands, which pull its lower mark down to −12.2 eV, and can pull its centre too, which comes out at −6.07 eV, so neither is given as a value.", "The remaining notes are on the crystal's structure and ground state.", "Its volume ends 7% smaller than in the measured structure from which it began. The calculation leaves out thermal and zero-point expansion.", "In our tests on crystals of molecules, so narrow a gap in r²SCAN+rVV10 was typically 25 to 40% narrower than HSE06's, which may itself be too narrow."]}, "run_times": {"this_property": ["Our DFT code, r²SCAN+rVV10 single point with density of states (68 atoms, 63 k-points, 240-point k-mesh for the density of states): 2.0 min on 16 vCPUs (AMD EPYC)."]}}